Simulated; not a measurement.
{"formula": "Sr2BiGeS5", "space_group": "Cmc2_1", "property": "plasma frequency and Fermi velocity", "method": {"name": "r²SCAN+rVV10", "program": "The DFT code and BoltzTraP2 26.3.1", "known_error": "In our tests on 28 metals, its plasma frequencies missed the measured ones by 13% in the median and were mostly too high, most of all in the magnets Fe and FeSn, at 1.7 and 2.6 times the measured."}, "notes": ["BoltzTraP2 interpolated the bands from 605 irreducible k-points. The sums over the Fermi surface are at 300 K, without spin–orbit coupling. The plasma frequency is Drude's, unscreened. All electrons are taken to have one mean free path λ, which isn't calculated. Correlations that make electrons heavier are left out."], "caution": "Some of these results are doubtful; see the notes after them.", "structure": {"cell": {"a": 4.246, "b": 17.356, "c": 12.026}, "sites": [["Sr", "4a", 0, 0.1122, 0], ["Sr", "4a", 0, 0.1239, 0.3543], ["Bi", "4a", 0, 0.2048, 0.6512], ["Ge", "4a", 0, 0.453, 0.2536], ["S", "4a", 0, 0.0264, 0.6794], ["S", "4a", 0, 0.2884, 0.0002], ["S", "4a", 0, 0.3249, 0.3156], ["S", "4a", 0, 0.3527, 0.6762], ["S", "4a", 0, 0.4934, 0.924]], "relaxed_in": "r²SCAN+rVV10", "starting_structure": "a calculated one from the Alexandria database"}, "values": {"plasma_frequency_eV": 2.42, "rms_fermi_velocity_1e5_m_per_s": 12.0, "resistivity_times_mean_free_path_1e-16_ohm_m2": 101, "lowest_plasma_frequency_eV": 0.12, "highest_plasma_frequency_eV": 4.18, "resistivity_times_mean_free_path_along_best_axis_1e-16_ohm_m2": 33.7, "resistivity_times_mean_free_path_along_worst_axis_1e-16_ohm_m2": null}, "ground_state": {"method": "r²SCAN+rVV10", "program": "dft", "energy_above_hull_meV_per_atom": 36, "magnetic_order": "none"}, "notes_on_the_results": {"notes": ["The plasma frequency is 4.18 eV along a, 0.27 along c and 0.12 along b, with a root mean square of 2.42. On their own k-mesh, these sums have 0.038 states per eV and atom at the Fermi level.", "The resistivity times λ is 33.7 × 10⁻¹⁶ Ω m² along a, 7600 along c and 35000 along b, with a harmonic mean of 101. A product of over 999 isn't given as a value, since it is only rough, and the k-mesh's noise can make it far too low.", "A plasma frequency under 0.2 eV may be mostly the k-mesh's noise.", "Its free electrons move almost only along one direction. Such a metal often opens a gap by a Peierls distortion, which needs a larger cell or less symmetry than the relaxation allows.", "The remaining notes are on the crystal's structure and ground state.", "Spin–orbit coupling takes the ground state's density of states at the Fermi level from 0.04 to 0.12 per eV per atom."]}, "run_times": {"this_property": ["r²SCAN+rVV10 single point with band energies, 7 runs (18 atoms, 120 k-points): from 22 s (bands at 48 k-points) to 75 s (bands at 605 k-points) on 16 vCPUs (AMD EPYC), summing to 5.7 min.", "BoltzTraP2, band interpolation and Boltzmann transport, 4 runs (18 atoms, 4 bands): from 3 s (48 irreducible k-points) to 4 s (605 irreducible k-points) on 4 vCPUs (AMD EPYC), summing to 13 s.", "Together these used 91 vCPU-minutes."]}}